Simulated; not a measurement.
{"formula": "NaFe3Cl12", "space_group": "R3c", "property": "Mössbauer parameters", "of": {"nucleus": "57Fe"}, "method": {"name": "r²SCAN+rVV10", "program": "dft", "known_error": ""}, "notes": ["The parameters are for atoms at rest. Velocities are for the γ ray of 14.41 keV. They are calculated without the U, on the structure and in the magnetic order that r²SCAN+U+rVV10 gave. The splitting has the sign of eQVzz, for the excited level's tabulated quadrupole moment Q of +160 mb (Stone, IAEA, INDC(NDS)-0833, 2021).", "The isomer shift is against α-iron, at room temperature, from the density at the nucleus by a straight line that is fitted to the measured shifts of 37 sites. It puts iron(III) oxides about 0.1 mm/s too high, and high-spin iron(II) salts as much too low. A negative field opposes the moment. The field isn't given as a value for a crystal with a gap, or with O, S, F, Cl or Br, since in high-spin iron(III) salts the functional gives only about 55% of the measured one, and in high-spin iron(II) salts the orbital and dipolar parts, which are left out, can cancel most of it.", "The gradients are those of the magnetic state, whose order, uneven filling of the orbitals or slight distortion can give a site a gradient or an asymmetry that the structure's symmetry forbids.", "Where the asymmetry is near 1, the signs and Vzz's axis say little.", "The remaining notes are on the crystal's structure and ground state.", "r²SCAN+U+rVV10 can choose the wrong magnetic order, or give one to a crystal that really has none."], "caution": "The crystal's structure or ground state is in some doubt; see the notes after the results.", "structure": {"cell": {"a": 10.077, "c": 31.392}, "sites": [["Na", "6a", 0, 0, 0], ["Fe", "18b", 0.0147, 0.306, 0.1101], ["Cl", "18b", 0.084, 0.5197, 0.7199], ["Cl", "18b", 0.0758, 0.5125, 0.8338], ["Cl", "18b", 0.0894, 0.5638, 0.4518], ["Cl", "18b", 0.1002, 0.5546, 0.1029]], "relaxed_in": "r²SCAN+U+rVV10 (U = 2.5 eV on Fe)", "starting_structure": "a calculated one from the Alexandria database"}, "values": {"sites": {"Fe": {"isomer_shift_mm_per_s": 0.2, "quadrupole_splitting_mm_per_s": 0.36, "Vzz_1e21_V_per_m2": 1.92, "asymmetry": 0.88, "Vzz_axis": "at 29° to its shortest bond (to Cl)", "contact_hyperfine_field_T": null, "spin_moment_in_atomic_sphere_μB": 3.54}}}, "ground_state": {"method": "r²SCAN+U+rVV10", "program": "dft", "energy_above_hull_meV_per_atom": 164, "magnetic_order": "ferromagnetic"}, "notes_on_the_results": {"notes": ["At Fe the calculation gives a contact hyperfine field of −16.3 T.", "By Löwdin's projections, Fe's d orbitals hold 6.10 electrons, and dxy + dx²−y² − (dxz + dyz)/2 − dz² is +0.02, with z along the axis of Vzz. These counts move charge from anions to cations, so they compare only between sites with like neighbours, and to about 0.03 electron. A positive imbalance makes Vzz more positive, but uneven p orbitals, which aren't counted, often outweigh it.", "The remaining notes are on the crystal's structure and ground state.", "The crystal's relaxation moved far from the starting structure.", "The electrons with a U may settle in several states, and this is the lowest that a search found in this cell.", "The ground state's Fermi level lies about 0.3 eV below a gap of about 2.2 eV, with 4 holes between them for every 32 atoms.", "The crystal comes out as a metal with its U, which suits insulators: a U favours moments, and an order of charges or orbitals that would open a gap can be missed."]}, "run_times": {"this_property": ["r²SCAN+rVV10 single point, 3 runs (32 atoms, spin-polarised): from 2.2 min (16 k-points) to 4.4 min (100 k-points) on 16 vCPUs (Intel Xeon), summing to 10 min.", "r²SCAN+rVV10 single point with electric field gradients, 2 runs (32 atoms, spin-polarised): 3.2 min (4×4×4 k-mesh) and 5.6 min (100 k-points) on 16 vCPUs (Intel Xeon).", "Together these used 5.0 vCPU-hours."]}}